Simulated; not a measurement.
{"formula": "AgNpO2(SeO3)", "space_group": "P-1", "property": "Mössbauer parameters", "of": {"nucleus": "237Np"}, "method": {"name": "r²SCAN", "program": "dft", "known_error": "In our tests its isomer shifts missed 6 measured ones by 6 mm/s on average, of a range of 92."}, "notes": ["The parameters are for atoms at rest. They are calculated with harder PAW data than usual. Velocities are for the γ ray of 59.54 keV. They are calculated without the U, on the structure and in the magnetic order that r²SCAN+U gave. The coupling is eQVzz, for the ground level's tabulated quadrupole moment Q of +3886 mb (Stone, IAEA, INDC(NDS)-0833, 2021). A site's number counts its element's sites in the structure's order.", "The isomer shift is against NpAl₂, from the density at the nucleus by a straight line that is fitted to the measured shifts of 6 sites. So few sites, of which only one is in a metal, make the known error itself unsure. The one of Np(VI) was missed by 16 mm/s when it was left out of the fit. We haven't compared this nucleus's calculated couplings with measured ones.", "Spin–orbit coupling is left out, which can move the gradients at and beside Np. In our tests it moved some heavy elements' by next to nothing, and Bi's in Bi₂Se₃ by over half.", "The gradients are those of the magnetic state, whose order, uneven filling of the orbitals or slight distortion can give a site a gradient or an asymmetry that the structure's symmetry forbids.", "The remaining notes are on the crystal's structure and ground state.", "The ground state's moments on neptunium are the spins alone, without the orbital moments that spin–orbit coupling brings. The real moments on neptunium, and their order, may be quite different, or they may vanish.", "With spin–orbit coupling a gap in r²SCAN+U is usually too narrow, so it needn't be nearer the real one than the gap without.", "r²SCAN+U can choose the wrong magnetic order, or give one to a crystal that really has none."], "caution": "The crystal's structure or ground state is in some doubt; see the notes after the results.", "structure": {"cell": {"a": 7.157, "b": 8.39, "c": 8.369, "alpha": 89.42, "beta": 77, "gamma": 76.95}, "sites": [["Ag", "2i", 0.1089, 0.0974, 0.1024], ["Ag", "2i", 0.1893, 0.0228, 0.5038], ["Np", "2i", 0.3827, 0.2842, 0.7637], ["Np", "2i", 0.495, 0.7575, 0.7573], ["Se", "2i", 0.0921, 0.6319, 0.6169], ["Se", "2i", 0.1515, 0.7156, 0.1556], ["O", "2i", 0.0859, 0.1782, 0.7737], ["O", "2i", 0.1095, 0.5162, 0.7806], ["O", "2i", 0.1476, 0.2555, 0.3291], ["O", "2i", 0.1996, 0.7854, 0.6591], ["O", "2i", 0.2172, 0.8315, 0.9894], ["O", "2i", 0.261, 0.7905, 0.2901], ["O", "2i", 0.3606, 0.2622, 0.9898], ["O", "2i", 0.41, 0.3002, 0.5381], ["O", "2i", 0.4789, 0.9815, 0.723], ["O", "2i", 0.4952, 0.4634, 0.2176]], "relaxed_in": "r²SCAN+U (U = 1 eV on Np)", "starting_structure": "a measured one from the Crystallography Open Database"}, "values": {"sites": {"Np1": {"isomer_shift_mm_per_s": -24, "quadrupole_coupling_mm_per_s": null}, "Np2": {"isomer_shift_mm_per_s": -24, "quadrupole_coupling_mm_per_s": null}}, "mean_isomer_shift_mm_per_s": -24}, "ground_state": {"method": "r²SCAN+U", "program": "dft", "energy_above_hull_meV_per_atom": 0, "magnetic_order": "ferromagnetic"}, "notes_on_the_results": {"notes": ["At Np1 the calculation gives a quadrupole coupling eQVzz of +86.75 mm/s, from Vzz = +44.3 towards a neighbouring O and η = 0.58, with Vzz in 10²¹ V/m².", "At Np2 the calculation gives a quadrupole coupling eQVzz of +84.47 mm/s, from Vzz = +43.2 towards a neighbouring O and η = 0.29, with Vzz in 10²¹ V/m².", "No quadrupole coupling is given as a value, since the f shell may be partly filled, and this calculation can't be relied on for which of its orbitals are filled.", "No hyperfine field is given, since at Np it usually comes mostly from the 5f electrons' orbital moment, which needs spin–orbit coupling.", "The remaining notes are on the crystal's structure and ground state.", "The electrons with a U may settle in several states, and this is the lowest that a search found in this cell.", "The ground state's band edges weren't searched for again with spin–orbit coupling, so its gap with that may be too wide."]}, "run_times": {"this_property": ["r²SCAN single point, 2 runs (32 atoms, spin-polarised): 72 s (24 k-points) and 3.8 min (96 k-points) on 16 vCPUs (AMD EPYC).", "r²SCAN single point with electric field gradients (32 atoms, 96 k-points, spin-polarised, 800 eV cutoff): 11 min on 16 vCPUs (AMD EPYC).", "Together these used 4.2 vCPU-hours."]}}